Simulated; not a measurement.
{"formula": "Li5YS4", "space_group": "Immm", "property": "Bader charges", "method": {"name": "r²SCAN, with Bader's analysis of the density", "program": "our DFT code", "known_error": "In our tests on over 100 crystals, our DFT code's and VASP's mean charges of an element differed by 0.01 e in the median, and by about 0.3 e at most, in perchlorates, where our DFT code's match a calculation with all the electrons."}, "notes": ["Sites are numbered by element in the order of the structure's list, and are given only where an element's atoms differ by 0.05 e or more.", "A Bader charge is not an oxidation state: in a salt it's usually smaller, and in an alloy it also counts how the atoms share the space.", "Our own script averages the atoms' charges, and gives any maximum of the density on a bond between two like atoms of a non-metal or metalloid to those atoms.", "The remaining notes are on the crystal's structure and ground state.", "The gap in r²SCAN is typically 20 to 30% too narrow, by our tests."], "values": {"mean_charges_e": {"Li": 0.89, "Y": 2.01, "S": -1.61}, "charges_of_unlike_sites_e": {"S1": -1.56, "S2": -1.66}, "mean_basin_volumes_Å3": {"Li": 3.8, "Y": 14.0, "S": 37.9}}, "structure": {"cell": {"a": 3.898, "b": 7.082, "c": 13.389}, "sites": [["Li", "2a", 0, 0, 0], ["Li", "8l", 0, 0.2126, 0.3214], ["Y", "2d", 0.5, 0, 0.5], ["S", "4h", 0, 0.2643, 0.5], ["S", "4j", 0.5, 0, 0.2909]], "relaxed_in": "r²SCAN", "starting_structure": "a calculated one from the Alexandria database"}, "ground_state": {"method": "r²SCAN", "program": "our DFT code", "energy_above_hull_meV_per_atom": 44, "magnetic_order": "none"}, "run_times": {"this_property": ["Our DFT code, r²SCAN single point with Bader charges (10 atoms, 240 k-points): 22 s on 4 vCPUs (Intel Xeon)."]}}